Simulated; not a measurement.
{"series": "Bi adatoms on Si(100), with different endings", "what_changes": "the surface's ending", "about": "These values are gathered from the members' own records, and the series may have further members that aren't given here. A pair of members is compared in the methods that have both. The methods disagree on it if two put it in opposite orders, each by more than any stated margin, and it's otherwise too close to tell if one is within that margin. Signs are counted likewise. A percentage is null where the mean size is within the margin. Agreement between methods doesn't show that they're right.", "quantities": [{"quantity": "barrier for hopping, in the easiest direction, in eV", "methods_and_checks": ["Plane-wave PAW in the DFT code. Sites and paths were searched on a learned potential that was corrected to each member's first method, and were converged in every semilocal one, while any hybrid's values are single points. A barrier for hopping is the highest saddle on the lowest route that was found from the adatom's lowest site to a copy of it, less that site's energy. On flat faces, mostly of metals, r²SCAN+rVV10's barriers have a median error of 26% against 87 measurements, which misses our mark of 20%. Only 9 of them weren't on metals."], "members": [{"member": "Si(100)-(2×1), with one Cl on each dimer atom", "note": "Its own record lists a doubt, and the adatom is only metastable on the surface. A rearranged structure has an adsorption energy of -1.15 eV in r²SCAN+rVV10.", "r²SCAN+rVV10": 0.035, "rev-vdW-DF2": 0.032, "PBEsol": 0.025, "HSE06": 0.002}, {"member": "Si(100)-(2×1), with one H on each dimer atom", "note": "Its own record lists a doubt. The search's lowest site opens no bond of the surface's caps. A separate start, with the atom inside one of the surface's bonds to H, ended with one Si–H bond open, 0.71 eV higher in r²SCAN+rVV10. That is only a local minimum, and other such structures, which can be far lower, weren't sought.", "r²SCAN+rVV10": 1.843, "rev-vdW-DF2": 1.705, "PBEsol": 1.566, "HSE06": 1.904}, {"member": "bare Si(100), with buckled dimers (p(2×2))", "note": "Its own record lists a doubt.", "r²SCAN+rVV10": 0.256, "rev-vdW-DF2": 0.168, "PBEsol": 0.348, "HSE06": 0.361}], "agreement": {"margin": 0.02, "all methods": {"on_each_member's_sign": {"agree": 2, "disagree": 0, "too_close_to_tell": 1}, "on_each_pair's_order": {"agree": 3, "disagree": 0}}, "rev-vdW-DF2 against r²SCAN+rVV10": {"on_each_member's_sign": {"agree": 3, "disagree": 0}, "on_each_pair's_order": {"agree": 3, "disagree": 0}, "mean_difference": -0.0763, "mean_absolute_difference_as_percent_of_the_mean_size": 10.7, "mean_absolute_difference_in_changes_between_members_as_percent_of_their_mean_size": 7.5}, "PBEsol against r²SCAN+rVV10": {"on_each_member's_sign": {"agree": 3, "disagree": 0}, "on_each_pair's_order": {"agree": 3, "disagree": 0}, "mean_difference": -0.065, "mean_absolute_difference_as_percent_of_the_mean_size": 17.8, "mean_absolute_difference_in_changes_between_members_as_percent_of_their_mean_size": 20.4}, "HSE06 against r²SCAN+rVV10": {"on_each_member's_sign": {"agree": 2, "disagree": 0, "too_close_to_tell": 1}, "on_each_pair's_order": {"agree": 3, "disagree": 0}, "mean_difference": 0.0443, "mean_absolute_difference_as_percent_of_the_mean_size": 9.3, "mean_absolute_difference_in_changes_between_members_as_percent_of_their_mean_size": 7.6}}}, {"quantity": "barrier for hopping, in any other direction, in eV", "methods_and_checks": ["Plane-wave PAW in the DFT code. Sites and paths were searched on a learned potential that was corrected to each member's first method, and were converged in every semilocal one, while any hybrid's values are single points. A barrier for hopping is the highest saddle on the lowest route that was found from the adatom's lowest site to a copy of it, less that site's energy. On flat faces, mostly of metals, r²SCAN+rVV10's barriers have a median error of 26% against 87 measurements, which misses our mark of 20%. Only 9 of them weren't on metals."], "members": [{"member": "Si(100)-(2×1), with one Cl on each dimer atom", "note": "Its own record lists a doubt, and the adatom is only metastable on the surface. A rearranged structure has an adsorption energy of -1.15 eV in r²SCAN+rVV10.", "r²SCAN+rVV10": 0.05, "rev-vdW-DF2": 0.05, "PBEsol": 0.045, "HSE06": 0.003}, {"member": "Si(100)-(2×1), with one OH and one H on each dimer, and every OH on the same side of the row", "note": "Its own record lists a doubt. The search's lowest site opens no bond of the surface's caps. A separate start, with the atom inside one of the surface's bonds to H, ended with one Si–H bond open, 0.64 eV higher in r²SCAN+rVV10. That is only a local minimum, and other such structures, which can be far lower, weren't sought.", "r²SCAN+rVV10": 2.059, "rev-vdW-DF2": 1.907, "PBEsol": 1.653, "HSE06": 2.003}, {"member": "bare Si(100), with buckled dimers (p(2×2))", "note": "Its own record lists a doubt.", "r²SCAN+rVV10": 0.721, "PBEsol": 0.801, "HSE06": 0.979}]}, {"quantity": "adsorption energy, in eV", "methods_and_checks": ["Plane-wave PAW in the DFT code. Sites and paths were searched on a learned potential that was corrected to each member's first method, and were converged in every semilocal one, while any hybrid's values are single points. An adsorption energy is from the clean slab and the free atom, and is negative where the atom binds. Against 26 measured adsorption energies of metal atoms, nearly all on metals, r²SCAN+rVV10's median error is 26% (0.53 eV; always guessing the measured median gives 15%), and it binds too strongly in 21. That misses our mark of 10%."], "members": [{"member": "Si(100)-(2×1), with one Cl on each dimer atom", "note": "Its own record lists a doubt, and the adatom is only metastable on the surface. A rearranged structure has an adsorption energy of -1.15 eV in r²SCAN+rVV10.", "r²SCAN+rVV10": -0.179, "rev-vdW-DF2": -0.197, "PBEsol": -0.099, "HSE06+D3(BJ)": -0.253}, {"member": "Si(100)-(2×1), with one H on each dimer atom", "note": "Its own record lists a doubt. The search's lowest site opens no bond of the surface's caps. A separate start, with the atom inside one of the surface's bonds to H, ended with one Si–H bond open, 0.71 eV higher in r²SCAN+rVV10. That is only a local minimum, and other such structures, which can be far lower, weren't sought.", "r²SCAN+rVV10": -1.783, "rev-vdW-DF2": -1.956, "PBEsol": -1.934, "HSE06+D3(BJ)": -2.025}, {"member": "Si(100)-(2×1), with one OH and one H on each dimer, and every OH on the same side of the row", "note": "Its own record lists a doubt. The search's lowest site opens no bond of the surface's caps. A separate start, with the atom inside one of the surface's bonds to H, ended with one Si–H bond open, 0.64 eV higher in r²SCAN+rVV10. That is only a local minimum, and other such structures, which can be far lower, weren't sought.", "r²SCAN+rVV10": -1.747, "rev-vdW-DF2": -1.898, "PBEsol": -1.867, "HSE06+D3(BJ)": -1.961}, {"member": "bare Si(100), with buckled dimers (p(2×2))", "note": "Its own record lists a doubt.", "r²SCAN+rVV10": -2.726, "rev-vdW-DF2": -2.749, "PBEsol": -2.989, "HSE06+D3(BJ)": -2.843}], "agreement": {"margin": 0.02, "all methods": {"on_each_member's_sign": {"agree": 4, "disagree": 0}, "on_each_pair's_order": {"agree": 6, "disagree": 0}}, "rev-vdW-DF2 against r²SCAN+rVV10": {"on_each_member's_sign": {"agree": 4, "disagree": 0}, "on_each_pair's_order": {"agree": 6, "disagree": 0}, "mean_difference": -0.0912, "mean_absolute_difference_as_percent_of_the_mean_size": 5.7, "mean_absolute_difference_in_changes_between_members_as_percent_of_their_mean_size": 7.7}, "PBEsol against r²SCAN+rVV10": {"on_each_member's_sign": {"agree": 4, "disagree": 0}, "on_each_pair's_order": {"agree": 6, "disagree": 0}, "mean_difference": -0.113, "mean_absolute_difference_as_percent_of_the_mean_size": 9.5, "mean_absolute_difference_in_changes_between_members_as_percent_of_their_mean_size": 13.8}, "HSE06+D3(BJ) against r²SCAN+rVV10": {"on_each_member's_sign": {"agree": 4, "disagree": 0}, "on_each_pair's_order": {"agree": 6, "disagree": 0}, "mean_difference": -0.162, "mean_absolute_difference_as_percent_of_the_mean_size": 10.1, "mean_absolute_difference_in_changes_between_members_as_percent_of_their_mean_size": 7.8}}}]}